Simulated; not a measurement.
{"formula": "Fe(AsF3)2(AsF6)2", "space_group": "P2_1/c", "property": "Bader charges", "method": {"name": "r²SCAN+U+rVV10 (U = 2.5 eV on Fe), with Bader's analysis of the density", "program": "our DFT code", "known_error": "In our tests on over 100 crystals, our DFT code's and VASP's mean charges of an element differed by 0.01 e in the median, and by about 0.3 e at most, in perchlorates, where our DFT code's match a calculation with all the electrons."}, "notes": ["Sites are numbered by element in the order of the structure's list, and are given only where an element's atoms differ by 0.05 e or more.", "A Bader charge is not an oxidation state: in a salt it's usually smaller, and in an alloy it also counts how the atoms share the space.", "Our own script averages the atoms' charges, and gives any maximum of the density on a bond between two like atoms of a non-metal or metalloid to those atoms.", "The remaining notes are on the crystal's structure and ground state.", "In our tests on five chlorides and bromides, the gap in r²SCAN with a U was up to 1.5 eV too narrow. We have tested no fluoride, whose gap may be several eV too narrow.", "r²SCAN+U+rVV10 can choose the wrong magnetic order, or give one to a crystal that really has none."], "caution": "The crystal's structure or ground state is in some doubt; see the notes after the results.", "values": {"mean_charges_e": {"Fe": 1.66, "As": 2.68, "F": -0.69}, "charges_of_unlike_sites_e": {"As1": 3.26, "As2": 3.26, "As3": 2.1, "F1": -0.67, "F2": -0.72, "F3": -0.72, "F4": -0.69, "F5": -0.71, "F6": -0.68, "F7": -0.66, "F8": -0.66, "F9": -0.67}, "mean_basin_volumes_Å3": {"Fe": 9.4, "As": 11.2, "F": 14.4}}, "structure": {"cell": {"a": 7.181, "b": 12.197, "c": 9.791, "beta": 133.18}, "sites": [["Fe", "2a", 0, 0, 0], ["As", "2b", 0.5, 0, 0], ["As", "2d", 0.5, 0, 0.5], ["As", "4e", 0.0916, 0.2064, 0.5298], ["F", "4e", 0.0496, 0.7515, 0.6902], ["F", "4e", 0.0353, 0.1593, 0.0791], ["F", "4e", 0.2086, 0.0424, 0.9334], ["F", "4e", 0.2133, 0.0452, 0.4257], ["F", "4e", 0.337, 0.5431, 0.7681], ["F", "4e", 0.3284, 0.5437, 0.2741], ["F", "4e", 0.393, 0.2446, 0.6326], ["F", "4e", 0.4508, 0.6261, 0.0467], ["F", "4e", 0.5264, 0.1273, 0.9399]], "relaxed_in": "r²SCAN+U+rVV10 (U = 2.5 eV on Fe)", "starting_structure": "a calculated one from the Materials Project"}, "ground_state": {"method": "r²SCAN+U+rVV10", "program": "our DFT code", "energy_above_hull_meV_per_atom": 4, "magnetic_order": "ferromagnetic", "kind_of_order_is_decided_in_this_method": false}, "notes_on_the_results": {"notes": ["The remaining notes are on the crystal's structure and ground state.", "The magnetic order is undecided, since the lowest states are too close to rank with confidence. The spins lie 7.2 Å or more apart and hardly couple, so they would be paramagnetic at all but the lowest temperatures.", "The gap depends on the order: in r²SCAN+U+rVV10 and on the same k-points, another state, with opposed spins and no net moment, has a gap that is 0.07 eV wider."]}, "run_times": {"this_property": ["Our DFT code, r²SCAN+U+rVV10 single point with Bader charges (46 atoms, 72 k-points, spin-polarised): 2.8 min on 16 vCPUs (AMD EPYC)."]}}